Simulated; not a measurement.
{"formula": "CuFeRhO4", "space_group": "C222_1", "property": "band gap", "method": {"name": "HSE06, without phonons or spin–orbit coupling", "program": "dft", "known_error": "In our tests on 44 magnetic insulators of 3d metals, HSE06 missed the measured gap, mostly an edge of absorption, by 0.7 eV on average, and was usually too wide."}, "notes": ["The least direct gap is taken within one spin.", "HSE06's band edges were sought on its k-mesh, at points where the ground state's bands lie at or near their edges, and where its own levels pointed to a narrower gap. So a place that symmetry doesn't fix is usually taken from those bands, and is only rough.", "HSE06 can hold up moments and open a false gap in a compound that is really a metal, as many with one d electron or a mixed valence are.", "Coordinates of k are in the reciprocal axes of the conventional cell.", "The remaining notes are on the crystal's structure and ground state.", "r²SCAN binds monovalent Cu in oxides too weakly against divalent Cu and the metal, by about 0.1 eV for each Cu atom in our test against measurement. So it makes Cu₂O unstable against CuO and Cu, though the real one is stable.", "r²SCAN+U can choose the wrong magnetic order, or give one to a crystal that really has none."], "caution": "The crystal's structure or ground state is in some doubt; see the notes after the results.", "structure": {"cell": {"a": 7.869, "b": 8.682, "c": 8.704}, "sites": [["Cu", "4a", 0.2455, 0, 0], ["Cu", "4b", 0, 0.2465, 0.25], ["Fe", "8c", 0.1228, 0.3773, 0.8769], ["Rh", "8c", 0.1277, 0.1274, 0.6251], ["O", "8c", 0.1139, 0.3895, 0.1087], ["O", "8c", 0.1208, 0.1072, 0.3917], ["O", "8c", 0.1307, 0.1444, 0.8586], ["O", "8c", 0.1329, 0.3624, 0.643]], "relaxed_in": "r²SCAN+U (U = 2.5 eV on Fe)", "starting_structure": "a calculated one from the Open Quantum Materials Database"}, "values": {"band_gap_eV": 1.89, "gap_type": "between opposite spins", "valence_top_at": "zone-boundary point k = (0, 1, 0)", "conduction_bottom_at": "near k = (0.65, 0, 0)", "least_direct_gap_eV": 2.1, "least_direct_gap_at": "near k = (0.81, 0, 0)", "sizes_of_the_largest_moments_within_atomic_spheres_μB": {"Fe": 4.03, "Cu": 0.73, "O": 0.15}}, "ground_state": {"method": "r²SCAN+U", "program": "dft", "energy_above_hull_meV_per_atom": 41, "band_gap_eV": 0.14, "magnetic_order": "ferrimagnetic"}, "notes_on_the_results": {"notes": ["The valence top is in the minority spin, and the conduction bottom in the other.", "At their nearest, the two edges' k-points lie 0.28 Å⁻¹ apart.", "The remaining notes are on the crystal's structure and ground state.", "The crystal's relaxation began in space group P4_122 with 28 atoms in the primitive cell, and didn't keep that symmetry.", "Against the structure on which the magnetic orders were first compared, the lowest one's relaxation strains the crystal by up to 6.2% and shifts atoms by up to 0.17 Å."]}, "run_times": {"this_property": ["HSE06 single point with band energies, 2 runs (28 atoms, 32 k-points, spin-polarised): 1.7 min (bands at 3 k-points) and 3.7 min (bands at 6 k-points) on 16 vCPUs (Intel Xeon)."]}}